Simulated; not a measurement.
{"kind": "the pinning of a ferroelectric domain wall by a point defect", "material": "AlN", "phase": "wurtzite (P6₃mc), whose non-polar parent has flat hexagonal layers. That phase is assumed, and needn't be the stable one, nor switch in practice", "condition": "on its own relaxed lattice", "wall": "180° wall on (21-30), an IDB* with a kink every 2½ cells, whose step moves those kinks", "defect": "Sc in place of Al paired with Sc in place of Al, neutral", "site": "at (0.333, 0.667, 0) and (−0.667, −0.333, 0) of the non-polar parent's cell", "method": "Plane-wave PAW DFT at 0 K, with no applied field and no zero-point energy, in our DFT code, whose builds are named with the runs below. The main method is r²SCAN+rVV10, on whose forces the structures were relaxed. The periodic cell has 324 sites and two walls, and is 27 Å long. Its vectors are held at the clean cell's, midway through a step. The defect repeats every 8.2 Å along the wall, one to 123 Å², and every energy is for that area. One wall was put at 8 places, 1.0 Å apart. At each, the defect began on its own site, wherever the switching had carried that, and its diffusion wasn't searched. Deep in a domain the defect lies 8.3 Å or more from either wall. Each time DFT relaxed it, the learned potential PET-MAD then relaxed 11 shaken copies, and DFT tried the lowest other forms that it found, and those from the wall's other places, if any. A wall's stated distance leaves out any slide or lean of under a fifth of a step. At its lowest place, the host's moves and any empty site count from a clean cell whose wall lies only about there, which can shift them by 0.1 Å or more. A climbing elastic band joins each place to the next. It began on the clean wall's path, and on another too where PET-MAD found a lower one from other orders of the moving rows. The values in r²SCAN, PBEsol, LDA and HSE06 are single points on the main method's structures, stretched to each one's own lattice, which tend to agree better than separate relaxations would. Our DFT code's energies are on a shifted 2×2×1 k-mesh, at a cutoff of 540 eV (510 in HSE06). Its search for lower electronic states was on for each of those points, which were closed shells, without spin.", "numerical_checks": "For 55 cases in AlN, GaN and ZnO, a cell of 1.5 or 2 times the area, with longer columns, changed 54 bindings by 0.012 eV on average (7% of their mean size, and 0.15 eV at most, though some under 0.04 eV rose by half or more), and one by 0.22 eV, or 46% (GaN's N vacancy with a charge of +3, which took another form in the wider cell). But the barrier through the defect, less the clean wall's, fell in 46 of the 47 that have one, on average by about 100% of its mean size, and in nine enough to change its sign. For three defects in PbTiO₃, at 2.25 times the area, those two changes were 27% and 87%. For six at HfO₂'s Pbca wall, at twice the area, they were 7% and 104%, and for a charged vacancy the second changed sign. At another of HfO₂'s (010) walls three bindings fell by 8 to 38%, most for a charged vacancy that had held the wall partway through a step. So barriers, and such bindings, hold only for the cell that is named. Other walls of fluorites, and the niobates, hadn't been compared so. In 16 cases VASP's bindings on the same structures differed by 4% on average. Three times as many shaken copies changed none of 15 defects in AlN, HfO₂ and PbTiO₃ by over 1 meV, but shakes can miss a lower form altogether. Only fluorites can have had such starts, and the method says if they did. ", "series": ["The 180° wall on (21-30), an IDB* with a kink every 2½ cells, whose step moves those kinks, in AlN, on its own relaxed lattice, with a defect at (0.333, 0.667, 0) and (−0.667, −0.333, 0) of the non-polar parent's cell, in a supercell of 324 sites, changing the defect", "The 180° wall on (21-30), an IDB* with a kink every 2½ cells, whose step moves those kinks, in AlN, with Sc in place of Al paired with Sc in place of Al, neutral, at (0.333, 0.667, 0) and (−0.667, −0.333, 0) of the non-polar parent's cell, changing the cell's width"], "lab_check": "No measured barrier or binding energy was found, nor any directly measured wall energy, so those are unchecked. The main method met five of six marks on walls' structure and gap, which were set beforehand. At GaN's (10-10) wall one domain's Ga layers lie 7.5 pm along c from the other's N layers, against a measured 8 ± 1 (7% less), and the wall expands by 4.7 pm, against 0 ± 4, which is the miss (1.7% of the planes' spacing; Labat et al., doi:10.1021/acsnano.5b03857). That plane is lower than (11-20), as is seen. The gap there is unchanged within 0.4%, where luminescence suggests a fall of 0.55% (arXiv:1607.04036). That met its mark only barely, so small changes of a gap shouldn't be trusted. In GaN with 31% Sc, the steps between facing columns are 2% larger for the metals, and 15% smaller for N, than those imaged in a film that its authors modelled at that share (arXiv:2312.08645).", "frame": "The wall lies in the xy plane, with the domain A above it and B below, and a step moves it upwards, so that B grows. From the non-polar parent, A's cations are shifted against its anions towards +x, and B's towards −x, and at a 90° wall both towards +z as well. A row is a line of atoms along x.", "meanings": "The binding energy is how far the lowest of the wall's places lies below the defect deep in the domain that it prefers. It's about zero or negative for a defect that repels the wall. The highest climb is the largest rise from any place to a later one as the wall passes, where steps beyond those calculated are taken to have the clean barrier.", "binding_energy_eV": {"r²SCAN+rVV10": 0.055, "r²SCAN": 0.048, "PBEsol": 0.069, "LDA": 0.074, "HSE06": 0.059}, "energy_deep_in_B_less_that_deep_in_A_eV": {"r²SCAN+rVV10": 0.0, "r²SCAN": 0.0, "PBEsol": 0.0, "LDA": 0.0, "HSE06": 0.0}, "clean_wall's_barrier_eV": {"r²SCAN+rVV10": 1.518, "r²SCAN": 1.519, "PBEsol": 1.397, "LDA": 1.448, "HSE06": 1.497}, "highest_climb_to_pass_the_defect_upwards_and_downwards_eV": {"r²SCAN+rVV10": [1.614, 1.598], "r²SCAN": [1.614, 1.597], "PBEsol": [1.477, 1.468], "LDA": [1.531, 1.522], "HSE06": [1.586, 1.572]}, "agreement": "The methods agree on the sign of the defect's binding energy to the wall, and span 35% of the largest value. The methods agree on the sign of the highest climb to pass the defect, in the harder direction, less the clean wall's barrier, and span 16% of the largest value.", "as_the_wall_passes": {"states": ["defect deep in A", "wall 3.9 Å below the pair's middle", "top of band 1", "wall 2.9 Å below the pair's middle", "top of band 2", "wall 1.9 Å below the pair's middle", "top of band 3", "wall 0.8 Å below the pair's middle", "top of band 4", "wall 0.2 Å above the pair's middle", "top of band 5", "wall 1.2 Å above the pair's middle", "top of band 6", "wall 2.2 Å above the pair's middle", "top of band 7", "wall 3.2 Å above the pair's middle", "defect deep in B"], "energies_eV": {"r²SCAN+rVV10": [0.0, 0.02, 1.488, -0.055, 1.435, -0.048, 1.293, 0.005, 1.519, 0.006, 1.559, 0.026, 1.326, -0.039, 1.517, 0.03, 0.0], "r²SCAN": [0.0, 0.02, 1.488, -0.048, 1.441, -0.041, 1.305, 0.011, 1.522, 0.013, 1.566, 0.033, 1.338, -0.031, 1.516, 0.03, 0.0], "PBEsol": [0.0, 0.014, 1.354, -0.069, 1.305, -0.067, 1.169, -0.025, 1.354, -0.022, 1.407, -0.007, 1.192, -0.06, 1.381, 0.018, 0.0], "LDA": [0.0, 0.016, 1.402, -0.074, 1.348, -0.071, 1.207, -0.027, 1.405, -0.024, 1.457, -0.008, 1.231, -0.064, 1.436, 0.021, 0.0], "HSE06": [0.0, 0.016, 1.457, -0.059, 1.41, -0.053, 1.269, -0.006, 1.476, -0.004, 1.527, 0.016, 1.299, -0.045, 1.479, 0.023, 0.0]}}, "in_r²SCAN+rVV10": {"clean_wall_energy_mJ_per_m2": 292, "single_domain": {"lattice_Å": {"a": 3.104, "c": 4.973}, "change_of_polarisation_as_the_wall_passes_by_Berry_phases_µC_per_cm2": 269.7}, "deep_in_A": {"Sc in place of Al": {"distances_to_the_nearest_counter_ions_Å": [2.01, 2.03, 2.04, 2.07, 2.98], "Bader_charge": 1.87}, "the second Sc in place of Al": {"distances_to_the_nearest_counter_ions_Å": [2.01, 2.03, 2.04, 2.07, 2.99], "Bader_charge": 1.87}, "from_the_first_part_to_the_second_Å": [0.0, 0.62, -3.16], "furthest_move_of_a_host_atom": "N, by 0.21 Å"}, "deep_in_B": {"Sc in place of Al": {"distances_to_the_nearest_counter_ions_Å": [2.01, 2.03, 2.04, 2.07, 2.98], "Bader_charge": 1.88}, "the second Sc in place of Al": {"distances_to_the_nearest_counter_ions_Å": [2.01, 2.03, 2.04, 2.07, 2.99], "Bader_charge": 1.87}, "from_the_first_part_to_the_second_Å": [0.0, 0.62, -3.16], "furthest_move_of_a_host_atom": "N, by 0.21 Å"}, "at_the_lowest_of_the_wall's_places": {"Sc in place of Al": {"distances_to_the_nearest_counter_ions_Å": [2.01, 2.03, 2.04, 2.07, 3.0], "Bader_charge": 1.87}, "the second Sc in place of Al": {"distances_to_the_nearest_counter_ions_Å": [2.0, 2.02, 2.03, 2.13, 2.83], "Bader_charge": 1.88}, "from_the_first_part_to_the_second_Å": [-0.12, 0.62, -3.15], "furthest_move_of_a_host_atom": "N, by 0.22 Å"}}, "from_the_last_filled_level_to_the_first_empty_one_on_the_k-mesh_deep_in_A_deep_in_B_and_at_the_lowest_place_eV": {"r²SCAN+rVV10": [4.84, 4.84, 4.76], "HSE06": [5.73, 5.73, 5.69], "with_the_walls_and_no_defect": {"r²SCAN+rVV10": 5.4, "HSE06": 6.16}}, "structure_in_r²SCAN+rVV10": {"about": "The atoms within 3.9 Å of the first-named part of the defect at the lowest of the wall's places, in Å from it.", "atoms": ["Sc 0.000 0.000 0.000", "N -0.642 -0.717 -1.762", "N -0.598 -1.263 1.469", "N -0.592 1.927 0.322", "N 2.070 0.009 -0.058", "N -2.997 0.019 -0.026", "Al -2.467 -1.183 1.355", "Al -2.468 1.818 0.302", "Al -2.489 -0.604 -1.741", "Al 2.570 -1.168 1.315", "Al 0.046 -2.945 1.012", "Al 0.049 2.381 2.017", "Al 0.050 -0.592 3.069", "Al 2.567 1.786 0.282", "Al 2.568 -0.576 -1.779", "Al 0.057 -2.377 -2.109", "Al 0.052 3.018 -1.045", "Sc -0.119 0.622 -3.151", "N -0.541 -3.465 -0.697", "N -0.540 1.180 3.351", "N 1.952 -0.576 3.005", "N 1.952 -2.921 0.969", "N 1.951 2.357 1.980", "N 1.952 -2.336 -2.097", "N 1.955 2.950 -1.077", "N 2.007 0.596 -3.125", "N -0.598 2.553 -2.732"]}, "run_times": ["r²SCAN+rVV10 relaxation of the unit cell in our DFT code, with starts or steps proposed by the learned potential PET-MAD, and its Berry phases (4 atoms): 26 s on 8 vCPUs (AMD EPYC).", "r²SCAN+rVV10 relaxations and elastic bands of a clean wall in our DFT code, with starts or steps proposed by the learned potential PET-MAD (108 atoms): 710 s on 8 vCPUs (AMD EPYC).", "r²SCAN+rVV10 single points in our DFT code, with a search for lower electronic states (108 atoms): 142 s on 8 vCPUs (AMD EPYC).", "r²SCAN+rVV10 relaxations and elastic bands of the clean wall in the defect's cell, in our DFT code, with starts or steps proposed by the learned potential PET-MAD (324 atoms): 7,435 s on 16 vCPUs (AMD EPYC).", "r²SCAN+rVV10 relaxations of the defect with the wall at one place, in our DFT code, with starts or steps proposed by the learned potential PET-MAD, 10 runs (324 atoms): 222 to 554 s each on 16 vCPUs (AMD EPYC, AMD EPYC 9755, Intel Xeon, Intel Xeon 6975P-C).", "r²SCAN+rVV10 relaxations in our DFT code, where the defect's forms at the wall's places differed, from each other's (324 atoms): 320 s on 16 vCPUs (Intel Xeon).", "r²SCAN+rVV10 elastic bands of one step of the wall, in our DFT code, with starts or steps proposed by the learned potential PET-MAD, 7 runs (324 atoms): 1,235 to 6,459 s each on 16 vCPUs (AMD EPYC, Intel Xeon).", "r²SCAN+rVV10 single points in our DFT code, with a search for lower electronic states, 2 runs (324 atoms): 766 to 3,462 s each on 16 vCPUs (AMD EPYC).", "r²SCAN relaxation of the unit cell in our DFT code, with starts or steps proposed by the learned potential PET-MAD, and its Berry phases (4 atoms): 22 s on 8 vCPUs (AMD EPYC).", "r²SCAN single points in our DFT code, with a search for lower electronic states, 2 runs (324 atoms): 575 to 3,117 s each on 16 vCPUs (AMD EPYC).", "PBEsol relaxation of the unit cell in our DFT code, with starts or steps proposed by the learned potential PET-MAD, and its Berry phases (4 atoms): 20 s on 8 vCPUs (AMD EPYC).", "PBEsol single points in our DFT code, with a search for lower electronic states, 2 runs (324 atoms): 520 to 1,192 s each on 16 vCPUs (AMD EPYC).", "LDA relaxation of the unit cell in our DFT code, with starts or steps proposed by the learned potential PET-MAD, and its Berry phases (4 atoms): 17 s on 8 vCPUs (AMD EPYC).", "LDA single points in our DFT code, with a search for lower electronic states, 2 runs (324 atoms): 422 to 714 s each on 16 vCPUs (AMD EPYC).", "HSE06 relaxation of the unit cell in our DFT code, with starts or steps proposed by the learned potential PET-MAD (4 atoms): 19 s on 8 vCPUs (AMD EPYC).", "HSE06 single points in our DFT code, with a search for lower electronic states (324 atoms): 206 s on one H200.", "HSE06 single points in our DFT code, with a search for lower electronic states (324 atoms): 388 s on one H100."]}